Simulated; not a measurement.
{"material": "WB₂ on Si(110)", "family": "metallic compounds on silicon and germanium", "design": {"semiconductor": "Si", "face": "(110)", "contact": "WB2"}, "name": "WB₂ on Si(110)", "semiconductor": "Si", "semiconductor_face": "(110)", "contact": "WB2", "contact_structure": "relaxed from COD 1510852", "contact_space_group": "P6_3/mmc", "spin": "none, so any magnetic order is left out", "terminating_element": null, "segregated_element": null, "method": "Periodic cells of alternating semiconductor and contact, each with two interfaces and its own orientation of the contact, which takes the strain. The learned potential PET-MAD chose each cell's endings and arrangement. Our DFT code then relaxed all but the semiconductor's middle in r²SCAN (PAW, 480 eV). A barrier joins r²SCAN's Fermi level to the bulk's HSE06 band edges through the electrostatic potential in that middle, with spin–orbit coupling in the valence edge. It and the interface energy are means of the cell's two interfaces. The interface energy is against the bulk semiconductor and the strained contact, whose strain energy is the learned potential's, at the chemical potentials given, which are in the middle of any range that is left free, and against the pure element for any added atoms. That with no reservoir has each cell at the potentials that favour it least, of those that the two crystals allow. A relaxation has settled once its forces are under 0.12 eV/Å and the next step promises under 0.03 eV, or once they are under 0.35 eV/Å and two steps have gained under 0.03 eV.", "check_against_measurements": {"summary": "This method failed its comparison with measurements on such contacts. Against published barriers of 12 compound contacts on Si and Ge, half of them sputtered nitrides and most with one reading, it was 0.30 eV off (root mean square). The difference between two contacts was 0.36 eV off, which is worse than the 0.26 eV of predicting none, and had the right sign in only 7 of 18 pairs that differ by 0.2 eV or more. Three of the nitrides, including the worst miss, had an amorphous layer at the interface, which the calculation lacks, but it fails without them too. SiGe and interface energies are unchecked. So these values are this method's, and aren't known to be a real contact's.", "properties": {}}, "notes": ["every interface is clean and at 0 K; the search lets the outer 3 to 4 Å of each crystal mix, which for a reactive metal can take up most or all of the contact, as that may be only 11 Å thick", "the search is short and can miss the lowest arrangement, and the barriers have no image lowering or band bending", "the k-mesh is shifted to leave out the zone's centre, so states at a band's very edge aren't sampled; a negative barrier means that the Fermi level lies in the band, and its size is rough", "VASP supplied the band edges' small steps from the k-mesh to the true extrema, and the spin–orbit shift"], "electron_barrier_eV": 0.46, "hole_barrier_eV": 0.66, "hse06_band_gap_eV": 1.12, "interface_energy_J_per_m2": 1.66, "interface_energy_with_no_reservoir_J_per_m2": 2.1, "values_are": "means over the cells", "cells_without_a_result": 0, "barrier_standard_error_eV": 0.1, "barrier_standard_error_is": "from these cells' scatter", "chemical_potentials_against_the_elements_eV": {"Si": 0.0, "W": -0.5, "B": -0.25}, "cells": [{"contact_face": "(0001)", "contact_strains_percent": [4.3, 2.2], "area_angstrom2": 83.7, "formula": "B100Si105W56", "electron_barrier_eV": 0.65, "hole_barrier_eV": 0.47, "interface_energy_J_per_m2": 1.33, "rough_electron_barriers_at_the_semiconductors_upper_and_lower_faces_from_the_field_in_its_middle_eV": [0.75, 0.55], "k_mesh": [6, 2, 1], "largest_force_eV_per_angstrom": 0.079, "relaxation_settled": true, "thickest_mixed_layer_angstrom": 0.0, "contact_atoms": 156, "contact_atoms_over_3.6_angstrom_from_the_semiconductors": 110, "structure_from_the_learned_potential": {"lattice_angstrom": [[0.0, 5.44, 0.0], [-15.386, 0.0, 0.0], [-0.716, 0.26, 43.786]], "species": ["W", "W", "W", "W", "W", "W", "W", "W", "W", "W", "B", "B", "B", "B", "B", "B", "B", "B", "B", "B", "B", "B", "B", "B", "B", "B", "B", "B", "B", "B", "W", "W", "W", "W", "W", "W", "W", "W", "Si", "Si", "Si", "Si", "Si", "Si", "Si", "Si", "Si", "Si", "Si", "Si", "Si", "Si", "Si", "Si", "Si", "Si", "Si", "Si", "Si", "Si", "Si", "Si", "Si", "Si", "Si", "Si", "Si", "Si", "Si", "Si", "Si", "Si", "Si", "Si", "Si", "Si", "Si", "Si", "Si", "Si", "Si", "Si", "Si", "Si", "Si", "Si", "Si", "Si", "Si", "Si", "Si", "Si", "Si", "Si", "Si", "Si", "Si", "Si", "Si", "Si", "Si", "Si", "Si", "Si", "Si", "Si", "Si", "Si", "Si", "Si", "Si", "Si", "Si", "Si", "Si", "Si", "Si", "Si", "Si", "Si", "Si", "Si", "Si", "Si", "Si", "Si", "Si", "Si", "Si", "Si", "Si", "Si", "Si", "Si", "Si", "Si", "Si", "Si", "Si", "Si", "Si", "Si", "Si", "W", "W", "W", "W", "W", "W", "W", "W", "B", "B", "B", "B", "B", "B", "B", "B", "B", "B", "B", "B", "B", "B", "B", "B", "B", "B", "B", "B", "W", "W", "W", "W", "W", "W", "W", "W", "W", "W", "B", "B", "B", "B", "B", "B", "B", "B", "B", "B", "B", "B", "B", "B", "B", "B", "B", "B", "B", "B", "W", "W", "W", "W", "W", "W", "W", "W", "W", "W", "B", "B", "B", "B", "B", "B", "B", "B", "B", "B", "B", "B", "B", "B", "B", "B", "B", "B", "B", "B", "W", "W", "W", "W", "W", "W", "W", "W", "W", "W", "B", "B", "B", "B", "B", "B", "B", "B", "B", "B", "B", "B", "B", "B", "B", "B", "B", "B", "B", "B"], "cartesian_positions_angstrom": [[-4.617, 0.458, -16.628], [-3.073, 3.172, -16.618], [-10.767, 0.489, -16.606], [-9.233, 3.23, -16.606], [-7.696, 0.491, -16.613], [-13.832, 0.454, -16.583], [-1.523, 0.441, -16.587], [-6.166, 3.191, -16.591], [-15.374, 3.173, -16.577], [-12.304, 3.191, -16.564], [-9.218, 1.429, -15.099], [-3.086, 1.347, -15.103], [-3.084, 4.957, -15.093], [-9.231, 5.044, -15.069], [-1.538, 4.062, -15.054], [-15.363, 1.343, -15.045], [-1.533, 2.235, -15.048], [-6.156, 4.978, -15.06], [-6.156, 1.405, -15.049], [-4.661, 4.041, -15.044], [-15.366, 4.964, -15.019], [-4.644, 2.275, -15.03], [-7.669, 4.108, -15.011], [-10.796, 4.106, -14.996], [-12.306, 4.976, -14.992], [-12.293, 1.404, -14.985], [-10.801, 2.326, -14.98], [-13.806, 2.28, -14.97], [-7.658, 2.34, -14.974], [-13.794, 4.052, -14.957], [-4.615, 0.394, -13.629], [-3.076, 3.149, -13.593], [-10.738, 0.495, -13.586], [-9.236, 3.235, -13.575], [-7.652, 0.507, -13.55], [-13.827, 0.454, -13.529], [-1.563, 0.434, -13.513], [-0.014, 3.142, -13.503], [-5.938, 4.34, -12.163], [-5.809, 1.957, -12.02], [-12.02, 4.494, -11.909], [-13.345, 2.426, -11.894], [-9.305, 1.559, -11.773], [-3.174, 4.858, -11.754], [-15.359, 4.894, -11.728], [-1.637, 2.293, -11.717], [-8.295, 4.494, -11.586], [-5.791, 1.248, -9.729], [-11.645, 5.402, -9.692], [-13.445, 1.498, -9.667], [-3.74, 0.072, -9.582], [-15.346, 0.134, -9.512], [-1.862, 1.492, -9.51], [-9.663, 1.232, -9.504], [-7.756, 5.339, -9.462], [-5.741, 2.657, -7.786], [-11.569, 4.115, -7.717], [-9.671, 2.724, -7.689], [-13.448, 2.75, -7.688], [-3.84, 4.082, -7.715], [-15.338, 4.13, -7.662], [-1.885, 2.819, -7.627], [-7.682, 3.959, -7.627], [-13.452, 1.378, -5.773], [-9.622, 1.35, -5.773], [-5.76, 1.359, -5.798], [-1.922, 1.368, -5.768], [-11.544, 0.003, -5.771], [-7.686, -0.012, -5.774], [-3.85, -0.003, -5.779], [0.014, 0.032, -5.745], [-11.539, 4.08, -3.846], [-7.693, 4.08, -3.846], [-3.846, 4.08, -3.846], [0.0, 4.08, -3.846], [-9.616, 2.72, -3.846], [-5.77, 2.72, -3.846], [-1.923, 2.72, -3.846], [-13.462, 2.72, -3.846], [-9.616, 1.36, -1.923], [-5.77, 1.36, -1.923], [-1.923, 1.36, -1.923], [-13.462, 1.36, -1.923], [-7.693, 0.0, -1.923], [-3.846, 0.0, -1.923], [0.0, 0.0, -1.923], [-11.539, 0.0, -1.923], [-7.693, 4.08, 0.0], [-3.846, 4.08, 0.0], [0.0, 4.08, 0.0], [-11.539, 4.08, 0.0], [-5.77, 2.72, 0.0], [-1.923, 2.72, 0.0], [-13.462, 2.72, 0.0], [-9.616, 2.72, 0.0], [-5.77, 1.36, 1.923], [-1.923, 1.36, 1.923], [-13.462, 1.36, 1.923], [-9.616, 1.36, 1.923], [-3.846, 0.0, 1.923], [0.0, 0.0, 1.923], [-11.539, 0.0, 1.923], [-7.693, 0.0, 1.923], [-3.846, 4.08, 3.846], [0.0, 4.08, 3.846], [-11.539, 4.08, 3.846], [-7.693, 4.08, 3.846], [-1.923, 2.72, 3.846], [-13.462, 2.72, 3.846], [-9.616, 2.72, 3.846], [-5.77, 2.72, 3.846], [-1.927, 1.381, 5.786], [-13.479, 1.341, 5.761], [-9.602, 1.332, 5.754], [-5.772, 1.382, 5.79], [-0.012, -0.003, 5.781], [-11.543, -0.016, 5.767], [-7.683, -0.011, 5.783], [-3.854, 0.024, 5.762], [-11.539, 3.928, 7.593], [-1.933, 2.803, 7.679], [-5.774, 2.767, 7.712], [-9.582, 2.661, 7.687], [-13.503, 2.676, 7.695], [-7.687, 4.084, 7.727], [-3.858, 4.152, 7.712], [-0.013, 4.112, 7.736], [-11.542, 5.224, 9.478], [-9.639, 1.16, 9.508], [-13.434, 1.179, 9.522], [-3.846, 0.242, 9.529], [-1.902, 1.572, 9.654], [-0.089, 0.029, 9.681], [-5.825, 1.506, 9.692], [-7.643, 5.383, 9.702], [-11.508, 4.299, 11.659], [-9.928, 1.806, 11.702], [-13.052, 1.791, 11.718], [-3.749, 5.011, 11.721], [-1.799, 2.613, 11.839], [-5.917, 2.533, 11.881], [-0.417, 4.64, 11.904], [-7.481, 4.441, 11.913], [-11.472, 0.747, 13.467], [-2.245, 0.674, 13.499], [-9.924, 3.493, 13.503], [-5.317, 0.665, 13.516], [-3.8, 3.358, 13.516], [-8.39, 0.748, 13.53], [-13.004, 3.47, 13.528], [-14.544, 0.73, 13.54], [-14.608, 2.569, 14.922], [-8.338, 2.584, 14.92], [-2.21, 4.28, 14.923], [-5.362, 4.281, 14.93], [-0.708, 1.642, 14.939], [-2.22, 2.505, 14.938], [-14.595, 4.34, 14.944], [-6.858, 1.645, 14.95], [-5.35, 2.503, 14.946], [-6.846, 5.217, 14.95], [-0.719, 5.21, 14.951], [-8.355, 4.356, 14.951], [-11.473, 2.584, 14.981], [-9.909, 5.303, 14.989], [-13.039, 5.291, 14.996], [-3.782, 5.182, 14.996], [-3.786, 1.572, 15.009], [-9.922, 1.685, 15.014], [-11.471, 4.407, 15.013], [-13.024, 1.672, 15.03], [-0.711, 3.431, 16.518], [-6.855, 3.438, 16.52], [-11.474, 0.766, 16.527], [-9.928, 3.486, 16.534], [-2.246, 0.694, 16.537], [-3.784, 3.416, 16.539], [-5.32, 0.694, 16.542], [-13.024, 3.481, 16.543], [-8.387, 0.745, 16.544], [-14.566, 0.737, 16.549], [-2.258, 4.345, 18.09], [-0.713, 1.62, 18.093], [-5.31, 4.348, 18.091], [-3.784, 1.621, 18.09], [-8.401, 4.378, 18.091], [-6.855, 1.624, 18.092], [-11.479, 4.375, 18.092], [-9.928, 1.661, 18.09], [-14.554, 4.372, 18.093], [-13.028, 1.658, 18.093], [-2.249, 0.714, 18.756], [-0.711, 3.442, 18.738], [-5.32, 0.717, 18.757], [-3.785, 3.433, 18.756], [-8.399, 0.737, 18.757], [-6.859, 3.446, 18.739], [-11.479, 0.747, 18.75], [-9.938, 3.465, 18.752], [-14.558, 0.732, 18.76], [-13.019, 3.462, 18.756], [-2.246, 4.352, 20.318], [-0.709, 1.637, 20.32], [-5.322, 4.354, 20.317], [-3.784, 1.632, 20.319], [-8.401, 4.368, 20.316], [-6.861, 1.64, 20.317], [-11.48, 4.374, 20.319], [-9.942, 1.653, 20.317], [-14.557, 4.364, 20.321], [-13.019, 1.651, 20.321], [-2.244, 0.731, 21.861], [-0.707, 3.455, 21.864], [-5.324, 0.733, 21.858], [-3.784, 3.452, 21.859], [-8.404, 0.744, 21.857], [-6.864, 3.459, 21.857], [-11.482, 0.747, 21.863], [-9.943, 3.468, 21.86], [-14.556, 0.739, 21.866], [-13.02, 3.465, 21.866], [-3.783, 5.266, 21.86], [-2.244, 2.547, 21.862], [-6.864, 5.273, 21.858], [-5.323, 2.549, 21.858], [-9.943, 5.282, 21.86], [-8.403, 2.56, 21.858], [-13.02, 5.28, 21.865], [-11.482, 2.563, 21.862], [-0.707, 5.27, 21.864], [-14.556, 2.555, 21.865], [-2.244, 4.357, 23.404], [-0.707, 1.639, 23.412], [-5.326, 4.36, 23.396], [-3.783, 1.637, 23.398], [-8.406, 4.372, 23.399], [-6.866, 1.646, 23.397], [-11.484, 4.373, 23.407], [-9.945, 1.656, 23.401], [-14.557, 4.363, 23.416], [-13.021, 1.649, 23.412], [-2.244, 0.721, 24.974], [-0.707, 3.443, 24.981], [-5.327, 0.725, 24.952], [-3.786, 3.441, 24.959], [-8.409, 0.742, 24.96], [-6.869, 3.454, 24.976], [-11.483, 0.743, 24.969], [-9.947, 3.466, 24.966], [-14.556, 0.727, 24.98], [-13.021, 3.455, 24.996], [-2.246, 4.339, 25.629], [-0.699, 1.63, 25.639], [-5.32, 4.357, 25.619], [-3.792, 1.628, 25.621], [-8.419, 4.378, 25.625], [-6.867, 1.632, 25.617], [-11.478, 4.38, 25.636], [-9.95, 1.662, 25.631], [-14.564, 4.362, 25.645], [-13.022, 1.634, 25.64]]}, "structure_relaxed_in_r2scan": {"lattice_angstrom": [[0.0, 5.44, 0.0], [-15.386, 0.0, 0.0], [-0.727, 0.268, 43.772]], "species": ["W", "W", "W", "W", "W", "W", "W", "W", "W", "W", "B", "B", "B", "B", "B", "B", "B", "B", "B", "B", "B", "B", "B", "B", "B", "B", "B", "B", "B", "B", "W", "W", "W", "W", "W", "W", "W", "W", "Si", "Si", "Si", "Si", "Si", "Si", "Si", "Si", "Si", "Si", "Si", "Si", "Si", "Si", "Si", "Si", "Si", "Si", "Si", "Si", "Si", "Si", "Si", "Si", "Si", "Si", "Si", "Si", "Si", "Si", "Si", "Si", "Si", "Si", "Si", "Si", "Si", "Si", "Si", "Si", "Si", "Si", "Si", "Si", "Si", "Si", "Si", "Si", "Si", "Si", "Si", "Si", "Si", "Si", "Si", "Si", "Si", "Si", "Si", "Si", "Si", "Si", "Si", "Si", "Si", "Si", "Si", "Si", "Si", "Si", "Si", "Si", "Si", "Si", "Si", "Si", "Si", "Si", "Si", "Si", "Si", "Si", "Si", "Si", "Si", "Si", "Si", "Si", "Si", "Si", "Si", "Si", "Si", "Si", "Si", "Si", "Si", "Si", "Si", "Si", "Si", "Si", "Si", "Si", "Si", "W", "W", "W", "W", "W", "W", "W", "W", "B", "B", "B", "B", "B", "B", "B", "B", "B", "B", "B", "B", "B", "B", "B", "B", "B", "B", "B", "B", "W", "W", "W", "W", "W", "W", "W", "W", "W", "W", "B", "B", "B", "B", "B", "B", "B", "B", "B", "B", "B", "B", "B", "B", "B", "B", "B", "B", "B", "B", "W", "W", "W", "W", "W", "W", "W", "W", "W", "W", "B", "B", "B", "B", "B", "B", "B", "B", "B", "B", "B", "B", "B", "B", "B", "B", "B", "B", "B", "B", "W", "W", "W", "W", "W", "W", "W", "W", "W", "W", "B", "B", "B", "B", "B", "B", "B", "B", "B", "B", "B", "B", "B", "B", "B", "B", "B", "B", "B", "B"], "cartesian_positions_angstrom": [[-4.602, 0.445, -16.618], [-3.05, 3.152, -16.618], [-10.751, 0.458, -16.609], [-9.223, 3.229, -16.608], [-7.694, 0.46, -16.618], [-13.829, 0.439, -16.575], [-1.512, 0.439, -16.592], [-6.147, 3.179, -16.553], [-15.362, 3.16, -16.576], [-12.293, 3.173, -16.523], [-9.201, 1.409, -15.101], [-3.062, 1.328, -15.085], [-3.066, 4.945, -15.084], [-9.228, 5.017, -15.046], [-1.526, 4.054, -15.072], [-15.362, 1.329, -15.027], [-1.525, 2.233, -15.055], [-6.142, 4.971, -15.051], [-6.142, 1.381, -15.056], [-4.631, 4.036, -15.074], [-15.362, 4.949, -15.016], [-4.618, 2.254, -15.031], [-7.66, 4.095, -15.035], [-10.788, 4.08, -14.986], [-12.301, 4.968, -14.987], [-12.281, 1.39, -14.983], [-10.787, 2.319, -14.974], [-13.809, 2.268, -14.981], [-7.641, 2.329, -14.984], [-13.8, 4.05, -14.982], [-4.619, 0.37, -13.621], [-3.065, 3.152, -13.616], [-10.73, 0.484, -13.614], [-9.206, 3.202, -13.62], [-7.655, 0.514, -13.571], [-13.802, 0.456, -13.535], [-1.548, 0.422, -13.5], [-0.009, 3.133, -13.521], [-5.958, 4.291, -12.19], [-5.878, 1.898, -12.03], [-12.099, 4.551, -11.886], [-13.365, 2.438, -11.869], [-9.363, 1.558, -11.776], [-3.163, 4.827, -11.762], [-15.305, 4.877, -11.738], [-1.656, 2.258, -11.735], [-8.296, 4.5, -11.604], [-5.812, 1.238, -9.726], [-11.672, 5.415, -9.671], [-13.47, 1.512, -9.648], [-3.757, 0.049, -9.59], [-15.353, 0.109, -9.515], [-1.87, 1.481, -9.528], [-9.675, 1.246, -9.499], [-7.778, 5.328, -9.475], [-5.757, 2.652, -7.788], [-11.586, 4.123, -7.704], [-9.681, 2.741, -7.687], [-13.465, 2.755, -7.671], [-3.85, 4.074, -7.713], [-15.354, 4.129, -7.651], [-1.895, 2.806, -7.633], [-7.689, 3.969, -7.626], [-13.46, 1.376, -5.765], [-9.632, 1.357, -5.777], [-5.764, 1.359, -5.799], [-1.932, 1.366, -5.768], [-11.549, 0.009, -5.765], [-7.692, -0.006, -5.775], [-3.858, -0.007, -5.78], [0.004, 0.034, -5.742], [-11.539, 4.08, -3.846], [-7.693, 4.08, -3.846], [-3.846, 4.08, -3.846], [0.0, 4.08, -3.846], [-9.616, 2.72, -3.846], [-5.77, 2.72, -3.846], [-1.923, 2.72, -3.846], [-13.462, 2.72, -3.846], [-9.616, 1.36, -1.923], [-5.77, 1.36, -1.923], [-1.923, 1.36, -1.923], [-13.462, 1.36, -1.923], [-7.693, 0.0, -1.923], [-3.846, 0.0, -1.923], [0.0, 0.0, -1.923], [-11.539, 0.0, -1.923], [-7.693, 4.08, 0.0], [-3.846, 4.08, 0.0], [0.0, 4.08, 0.0], [-11.539, 4.08, 0.0], [-5.77, 2.72, 0.0], [-1.923, 2.72, 0.0], [-13.462, 2.72, 0.0], [-9.616, 2.72, 0.0], [-5.77, 1.36, 1.923], [-1.923, 1.36, 1.923], [-13.462, 1.36, 1.923], [-9.616, 1.36, 1.923], [-3.846, 0.0, 1.923], [0.0, 0.0, 1.923], [-11.539, 0.0, 1.923], [-7.693, 0.0, 1.923], [-3.846, 4.08, 3.846], [0.0, 4.08, 3.846], [-11.539, 4.08, 3.846], [-7.693, 4.08, 3.846], [-1.923, 2.72, 3.846], [-13.462, 2.72, 3.846], [-9.616, 2.72, 3.846], [-5.77, 2.72, 3.846], [-1.92, 1.384, 5.781], [-13.474, 1.345, 5.764], [-9.596, 1.342, 5.761], [-5.764, 1.383, 5.779], [-0.001, 0.002, 5.777], [-11.536, -0.012, 5.774], [-7.681, 0.0, 5.775], [-3.843, 0.034, 5.753], [-11.528, 3.937, 7.607], [-1.924, 2.811, 7.666], [-5.752, 2.796, 7.673], [-9.565, 2.676, 7.694], [-13.494, 2.682, 7.699], [-7.668, 4.106, 7.72], [-3.841, 4.17, 7.697], [-0.004, 4.118, 7.729], [-11.523, 5.224, 9.504], [-9.621, 1.18, 9.516], [-13.424, 1.186, 9.524], [-3.832, 0.24, 9.523], [-1.898, 1.583, 9.637], [-0.097, 0.031, 9.673], [-5.778, 1.565, 9.648], [-7.576, 5.446, 9.669], [-11.495, 4.331, 11.694], [-9.845, 1.767, 11.737], [-13.138, 1.771, 11.739], [-3.8, 5.051, 11.731], [-1.81, 2.598, 11.823], [-5.839, 2.586, 11.837], [-0.494, 4.669, 11.895], [-7.199, 4.625, 11.89], [-11.486, 0.725, 13.484], [-2.246, 0.679, 13.518], [-9.956, 3.438, 13.535], [-5.346, 0.677, 13.518], [-3.798, 3.369, 13.558], [-8.416, 0.727, 13.573], [-13.008, 3.434, 13.545], [-14.557, 0.725, 13.573], [-14.601, 2.552, 14.941], [-8.37, 2.554, 14.942], [-2.218, 4.282, 14.941], [-5.37, 4.284, 14.939], [-0.712, 1.631, 14.946], [-2.225, 2.513, 14.936], [-14.591, 4.327, 14.96], [-6.875, 1.635, 14.955], [-5.362, 2.512, 14.939], [-6.86, 5.206, 14.953], [-0.728, 5.208, 14.953], [-8.381, 4.328, 14.964], [-11.485, 2.56, 14.995], [-9.928, 5.265, 14.982], [-13.043, 5.264, 14.982], [-3.793, 5.178, 14.985], [-3.794, 1.574, 14.998], [-9.951, 1.658, 15.043], [-11.485, 4.383, 15.034], [-13.021, 1.655, 15.043], [-0.721, 3.421, 16.484], [-6.864, 3.425, 16.487], [-11.483, 0.742, 16.548], [-9.944, 3.472, 16.554], [-2.263, 0.688, 16.54], [-3.79, 3.431, 16.549], [-5.32, 0.69, 16.54], [-13.023, 3.475, 16.557], [-8.4, 0.707, 16.553], [-14.57, 0.706, 16.551], [-2.272, 4.346, 18.089], [-0.716, 1.607, 18.092], [-5.307, 4.347, 18.088], [-3.791, 1.627, 18.085], [-8.42, 4.371, 18.09], [-6.865, 1.609, 18.094], [-11.484, 4.352, 18.106], [-9.942, 1.642, 18.105], [-14.543, 4.37, 18.092], [-13.025, 1.645, 18.107], [-2.256, 0.718, 18.753], [-0.713, 3.44, 18.739], [-5.322, 0.717, 18.751], [-3.789, 3.435, 18.755], [-8.405, 0.724, 18.757], [-6.864, 3.44, 18.735], [-11.483, 0.734, 18.762], [-9.943, 3.45, 18.765], [-14.561, 0.721, 18.759], [-13.023, 3.45, 18.764], [-2.243, 4.343, 20.308], [-0.71, 1.639, 20.312], [-5.331, 4.347, 20.308], [-3.79, 1.632, 20.318], [-8.402, 4.352, 20.315], [-6.863, 1.637, 20.309], [-11.481, 4.359, 20.326], [-9.94, 1.644, 20.319], [-14.57, 4.351, 20.316], [-13.026, 1.637, 20.324], [-2.246, 0.728, 21.856], [-0.708, 3.451, 21.865], [-5.328, 0.728, 21.856], [-3.787, 3.453, 21.85], [-8.403, 0.734, 21.855], [-6.866, 3.452, 21.856], [-11.486, 0.737, 21.867], [-9.944, 3.462, 21.862], [-14.56, 0.73, 21.867], [-13.025, 3.456, 21.862], [-3.785, 5.266, 21.853], [-2.248, 2.544, 21.854], [-6.865, 5.266, 21.853], [-5.327, 2.547, 21.851], [-9.945, 5.274, 21.863], [-8.405, 2.553, 21.859], [-13.022, 5.271, 21.865], [-11.484, 2.553, 21.865], [-0.712, 5.266, 21.866], [-14.56, 2.55, 21.865], [-2.249, 4.348, 23.395], [-0.706, 1.635, 23.406], [-5.327, 4.35, 23.397], [-3.789, 1.642, 23.393], [-8.4, 4.357, 23.399], [-6.867, 1.638, 23.396], [-11.49, 4.349, 23.406], [-9.945, 1.644, 23.395], [-14.551, 4.35, 23.418], [-13.026, 1.644, 23.414], [-2.244, 0.716, 24.961], [-0.708, 3.44, 24.971], [-5.328, 0.722, 24.947], [-3.786, 3.437, 24.947], [-8.409, 0.734, 24.955], [-6.869, 3.45, 24.973], [-11.484, 0.735, 24.967], [-9.949, 3.456, 24.963], [-14.558, 0.722, 24.978], [-13.022, 3.452, 24.994], [-2.246, 4.333, 25.62], [-0.703, 1.63, 25.63], [-5.309, 4.359, 25.606], [-3.792, 1.63, 25.609], [-8.42, 4.371, 25.62], [-6.87, 1.622, 25.61], [-11.468, 4.375, 25.633], [-9.948, 1.648, 25.616], [-14.574, 4.361, 25.633], [-13.017, 1.622, 25.634]]}}, {"contact_face": "(0001)", "contact_strains_percent": [1.7, -4.7], "area_angstrom2": 83.7, "formula": "B154Si102W66", "electron_barrier_eV": 0.34, "hole_barrier_eV": 0.78, "interface_energy_J_per_m2": 1.9, "k_mesh": [4, 4, 1], "largest_force_eV_per_angstrom": 0.111, "relaxation_settled": true, "thickest_mixed_layer_angstrom": 0.0, "contact_atoms": 220, "contact_atoms_over_3.6_angstrom_from_the_semiconductors": 176, "structure_from_the_learned_potential": {"lattice_angstrom": [[7.693, 0.0, 0.0], [0.0, 10.879, 0.0], [1.077, 2.136, 47.854]], "species": ["B", "B", "B", "B", "B", "B", "B", "B", "B", "B", "B", "W", "W", "W", "W", "W", "W", "W", "W", "W", "W", "W", "B", "B", "B", "B", "B", "B", "B", "B", "B", "B", "B", "B", "B", "B", "B", "B", "B", "B", "B", "B", "B", "B", "Si", "Si", "Si", "Si", "Si", "Si", "Si", "Si", "Si", "Si", "Si", "Si", "Si", "Si", "Si", "Si", "Si", "Si", "Si", "Si", "Si", "Si", "Si", "Si", "Si", "Si", "Si", "Si", "Si", "Si", "Si", "Si", "Si", "Si", "Si", "Si", "Si", "Si", "Si", "Si", "Si", "Si", "Si", "Si", "Si", "Si", "Si", "Si", "Si", "Si", "Si", "Si", "Si", "Si", "Si", "Si", "Si", "Si", "Si", "Si", "Si", "Si", "Si", "Si", "Si", "Si", "Si", "Si", "Si", "Si", "Si", "Si", "Si", "Si", "Si", "Si", "Si", "Si", "Si", "Si", "Si", "Si", "Si", "Si", "Si", "Si", "Si", "Si", "Si", "Si", "Si", "Si", "Si", "Si", "Si", "Si", "Si", "Si", "Si", "Si", "Si", "Si", "B", "B", "B", "B", "B", "B", "B", "B", "B", "B", "B", "B", "B", "B", "B", "B", "B", "B", "B", "B", "B", "B", "W", "W", "W", "W", "W", "W", "W", "W", "W", "W", "W", "B", "B", "B", "B", "B", "B", "B", "B", "B", "B", "B", "B", "B", "B", "B", "B", "B", "B", "B", "B", "B", "B", "W", "W", "W", "W", "W", "W", "W", "W", "W", "W", "W", "B", "B", "B", "B", "B", "B", "B", "B", "B", "B", "B", "B", "B", "B", "B", "B", "B", "B", "B", "B", "B", "B", "W", "W", "W", "W", "W", "W", "W", "W", "W", "W", "W", "B", "B", "B", "B", "B", "B", "B", "B", "B", "B", "B", "B", "B", "B", "B", "B", "B", "B", "B", "B", "B", "B", "W", "W", "W", "W", "W", "W", "W", "W", "W", "W", "W", "B", "B", "B", "B", "B", "B", "B", "B", "B", "B", "B", "B", "B", "B", "B", "B", "B", "B", "B", "B", "B", "B", "W", "W", "W", "W", "W", "W", "W", "W", "W", "W", "W", "B", "B", "B", "B", "B", "B", "B", "B", "B", "B", "B"], "cartesian_positions_angstrom": [[5.88, 10.156, -16.566], [3.774, 1.249, -16.57], [2.376, 6.209, -16.568], [4.474, 4.225, -16.568], [1.681, 3.23, -16.567], [0.976, 0.256, -16.56], [5.18, 7.19, -16.555], [6.574, 2.237, -16.561], [3.078, 9.169, -16.555], [0.277, 8.176, -16.55], [7.273, 5.215, -16.549], [3.344, 2.911, -15.003], [1.241, 4.919, -14.997], [5.443, 0.934, -14.994], [0.558, 1.902, -14.995], [6.133, 3.9, -14.994], [4.035, 5.885, -14.988], [2.65, 10.831, -14.986], [1.921, 7.86, -14.979], [4.759, 8.86, -14.978], [6.844, 6.885, -14.969], [7.536, 9.824, -14.961], [0.076, 3.58, -13.463], [1.735, 3.249, -13.46], [3.133, 9.19, -13.416], [5.687, 5.541, -13.384], [3.811, 1.274, -13.373], [5.912, 10.189, -13.357], [4.531, 4.268, -13.361], [6.613, 2.237, -13.347], [1.015, 0.289, -13.342], [4.96, 2.55, -13.343], [0.798, 6.537, -13.34], [3.567, 7.53, -13.338], [5.22, 7.171, -13.325], [7.061, 0.585, -13.332], [2.44, 6.23, -13.329], [2.881, 4.582, -13.325], [1.46, 9.528, -13.304], [7.339, 5.215, -13.269], [4.251, 10.508, -13.254], [2.16, 1.611, -13.241], [6.378, 8.529, -13.222], [0.36, 8.188, -13.21], [5.348, 8.027, -11.491], [3.638, 9.572, -11.404], [7.637, 4.098, -11.406], [1.941, 2.724, -11.397], [5.777, 2.678, -11.388], [3.84, 4.096, -11.388], [1.264, 8.95, -11.231], [1.799, 7.032, -9.731], [0.194, 10.615, -9.726], [5.932, 1.149, -9.666], [3.741, 5.614, -9.638], [7.69, 5.548, -9.585], [5.742, 6.816, -9.566], [3.895, 0.044, -9.53], [1.936, 1.295, -9.536], [5.806, 2.688, -7.801], [3.844, 4.096, -7.777], [7.697, 4.105, -7.711], [1.922, 8.159, -7.663], [1.915, 2.74, -7.69], [5.774, 8.187, -7.66], [0.02, 9.514, -7.657], [3.843, 9.519, -7.651], [5.771, 6.792, -5.765], [5.767, 1.396, -5.801], [1.942, 6.771, -5.767], [1.924, 1.376, -5.767], [-0.007, 0.029, -5.765], [0.001, 5.438, -5.766], [3.85, 0.024, -5.755], [3.864, 5.409, -5.794], [0.0, 9.519, -3.846], [0.0, 4.08, -3.846], [3.846, 9.519, -3.846], [3.846, 4.08, -3.846], [1.923, 2.72, -3.846], [1.923, 8.159, -3.846], [5.77, 2.72, -3.846], [5.77, 8.159, -3.846], [1.923, 1.36, -1.923], [1.923, 6.8, -1.923], [5.77, 1.36, -1.923], [5.77, 6.8, -1.923], [3.846, 5.44, -1.923], [3.846, 0.0, -1.923], [0.0, 5.44, -1.923], [0.0, 0.0, -1.923], [3.846, 4.08, 0.0], [3.846, 9.519, 0.0], [0.0, 4.08, 0.0], [0.0, 9.519, 0.0], [5.77, 8.159, 0.0], [5.77, 2.72, 0.0], [1.923, 8.159, 0.0], [1.923, 2.72, 0.0], [5.77, 6.8, 1.923], [5.77, 1.36, 1.923], [1.923, 6.8, 1.923], [1.923, 1.36, 1.923], [0.0, 0.0, 1.923], [0.0, 5.44, 1.923], [3.846, 0.0, 1.923], [3.846, 5.44, 1.923], [0.0, 9.519, 3.846], [0.0, 4.08, 3.846], [3.846, 9.519, 3.846], [3.846, 4.08, 3.846], [1.923, 2.72, 3.846], [1.923, 8.159, 3.846], [5.77, 2.72, 3.846], [5.77, 8.159, 3.846], [1.929, 1.334, 5.765], [1.921, 6.806, 5.768], [5.765, 1.34, 5.756], [5.751, 6.836, 5.796], [3.843, 5.451, 5.762], [3.847, -0.032, 5.797], [-0.02, 5.473, 5.763], [-0.002, -0.012, 5.765], [3.84, 4.056, 7.656], [5.769, 2.723, 7.651], [1.9, 2.732, 7.653], [7.698, 9.504, 7.688], [7.689, 4.082, 7.658], [1.916, 8.138, 7.713], [5.77, 8.147, 7.781], [3.807, 9.556, 7.795], [7.674, 0.068, 9.532], [5.714, 1.316, 9.527], [3.875, 5.424, 9.564], [1.924, 6.688, 9.577], [5.878, 6.621, 9.632], [3.678, 0.207, 9.664], [1.726, 1.625, 9.717], [0.126, 5.202, 9.724], [0.655, 3.291, 11.224], [5.77, 8.141, 11.38], [3.831, 9.558, 11.386], [7.663, 9.521, 11.393], [1.966, 8.141, 11.396], [5.976, 2.668, 11.4], [4.263, 4.213, 11.49], [1.55, 4.05, 13.203], [3.226, 3.708, 13.217], [7.442, 10.626, 13.235], [5.351, 1.728, 13.248], [2.262, 7.022, 13.266], [0.451, 2.709, 13.301], [6.722, 7.657, 13.319], [6.034, 4.711, 13.332], [2.54, 0.772, 13.326], [7.161, 6.007, 13.327], [4.38, 5.068, 13.325], [1.111, 5.702, 13.333], [4.641, 9.687, 13.338], [2.985, 10.0, 13.342], [0.894, 1.068, 13.34], [5.067, 7.97, 13.354], [3.688, 2.046, 13.353], [5.79, 0.082, 13.371], [3.913, 6.698, 13.386], [6.468, 3.05, 13.41], [1.834, 8.66, 13.451], [0.174, 8.988, 13.453], [2.064, 2.416, 14.959], [2.755, 5.355, 14.965], [4.839, 3.38, 14.971], [7.679, 4.376, 14.975], [6.95, 1.408, 14.981], [5.565, 6.355, 14.984], [3.465, 8.342, 14.991], [1.348, 10.336, 14.991], [0.664, 7.322, 14.994], [4.157, 0.426, 14.991], [6.256, 9.327, 14.998], [2.328, 7.021, 16.542], [1.629, 4.061, 16.543], [6.522, 3.067, 16.548], [4.42, 5.046, 16.547], [3.026, 9.999, 16.555], [0.931, 1.101, 16.553], [0.227, 9.006, 16.56], [5.128, 8.012, 16.56], [5.826, 0.107, 16.562], [7.225, 6.027, 16.56], [3.72, 2.081, 16.558], [6.26, 9.324, 17.212], [3.46, 8.332, 17.206], [0.666, 7.34, 17.207], [6.96, 1.412, 17.202], [4.16, 0.422, 17.207], [1.363, 10.316, 17.205], [7.66, 4.372, 17.2], [4.858, 3.387, 17.196], [2.062, 2.402, 17.196], [5.56, 6.351, 17.205], [2.761, 5.366, 17.193], [0.225, 9.004, 18.78], [5.12, 8.013, 18.778], [2.323, 7.024, 18.775], [0.925, 1.095, 18.776], [5.82, 0.104, 18.782], [3.021, 9.994, 18.779], [1.623, 4.059, 18.772], [6.518, 3.07, 18.772], [3.72, 2.082, 18.775], [7.218, 6.034, 18.777], [4.419, 5.046, 18.771], [7.451, 10.657, 20.401], [4.653, 9.667, 20.401], [1.856, 8.677, 20.401], [0.456, 2.744, 20.398], [5.352, 1.756, 20.4], [2.554, 0.766, 20.4], [1.156, 5.71, 20.399], [6.051, 4.721, 20.398], [3.254, 3.733, 20.398], [6.751, 7.688, 20.4], [3.953, 6.699, 20.399], [6.301, 9.34, 20.403], [3.503, 8.35, 20.402], [0.706, 7.361, 20.401], [7.0, 1.429, 20.401], [4.202, 0.44, 20.402], [1.405, 10.33, 20.402], [7.699, 4.395, 20.399], [4.901, 3.406, 20.399], [2.104, 2.418, 20.4], [5.601, 6.372, 20.401], [2.804, 5.384, 20.398], [0.224, 9.005, 22.029], [5.12, 8.016, 22.029], [2.322, 7.026, 22.028], [0.923, 1.093, 22.028], [5.819, 0.104, 22.029], [3.022, 9.994, 22.029], [1.623, 4.06, 22.027], [6.518, 3.071, 22.028], [3.721, 2.082, 22.028], [7.218, 6.038, 22.028], [4.42, 5.049, 22.027], [6.257, 9.324, 23.598], [3.46, 8.335, 23.598], [0.662, 7.346, 23.598], [6.956, 1.412, 23.598], [4.159, 0.423, 23.598], [1.362, 10.313, 23.598], [7.656, 4.378, 23.598], [4.858, 3.39, 23.598], [2.061, 2.401, 23.598], [5.558, 6.357, 23.598], [2.76, 5.368, 23.598], [0.224, 9.003, 24.251], [5.119, 8.014, 24.251], [2.322, 7.025, 24.251], [0.923, 1.091, 24.251], [5.818, 0.102, 24.251], [3.021, 9.992, 24.251], [1.622, 4.058, 24.25], [6.518, 3.069, 24.25], [3.72, 2.08, 24.251], [7.217, 6.036, 24.251], [4.42, 5.047, 24.25], [6.256, 9.326, 25.822], [3.459, 8.337, 25.821], [0.661, 7.348, 25.822], [6.956, 1.413, 25.821], [4.158, 0.424, 25.822], [1.361, 10.314, 25.822], [7.655, 4.38, 25.821], [4.857, 3.391, 25.82], [2.06, 2.402, 25.821], [5.557, 6.358, 25.821], [2.759, 5.37, 25.82], [0.183, 8.994, 27.452], [5.079, 8.005, 27.449], [2.28, 7.016, 27.449], [0.882, 1.08, 27.45], [5.778, 0.091, 27.451], [2.981, 9.982, 27.451], [1.581, 4.047, 27.448], [6.477, 3.058, 27.448], [3.679, 2.069, 27.449], [7.176, 6.026, 27.448], [4.379, 5.037, 27.447], [7.426, 10.643, 27.452], [4.629, 9.655, 27.452], [1.83, 8.666, 27.451], [0.432, 2.73, 27.45], [5.327, 1.741, 27.45], [2.53, 0.752, 27.452], [1.13, 5.699, 27.449], [6.026, 4.709, 27.449], [3.228, 3.719, 27.449], [6.726, 7.677, 27.451], [3.928, 6.688, 27.449], [6.258, 9.33, 29.078], [3.459, 8.342, 29.072], [0.661, 7.352, 29.075], [6.957, 1.415, 29.074], [4.158, 0.427, 29.077], [1.36, 10.318, 29.078], [7.655, 4.382, 29.071], [4.857, 3.392, 29.068], [2.059, 2.401, 29.074], [5.557, 6.363, 29.071], [2.758, 5.372, 29.07], [0.223, 9.008, 30.656], [5.118, 8.022, 30.644], [2.319, 7.032, 30.642], [0.922, 1.091, 30.653], [5.819, 0.107, 30.651], [3.018, 10.0, 30.649], [1.622, 4.057, 30.643], [6.517, 3.071, 30.642], [3.717, 2.082, 30.647], [7.218, 6.041, 30.643], [4.417, 5.049, 30.636]]}, "structure_relaxed_in_r2scan": {"lattice_angstrom": [[7.693, 0.0, 0.0], [0.0, 10.879, 0.0], [1.093, 2.138, 47.854]], "species": ["B", "B", "B", "B", "B", "B", "B", "B", "B", "B", "B", "W", "W", "W", "W", "W", "W", "W", "W", "W", "W", "W", "B", "B", "B", "B", "B", "B", "B", "B", "B", "B", "B", "B", "B", "B", "B", "B", "B", "B", "B", "B", "B", "B", "Si", "Si", "Si", "Si", "Si", "Si", "Si", "Si", "Si", "Si", "Si", "Si", "Si", "Si", "Si", "Si", "Si", "Si", "Si", "Si", "Si", "Si", "Si", "Si", "Si", "Si", "Si", "Si", "Si", "Si", "Si", "Si", "Si", "Si", "Si", "Si", "Si", "Si", "Si", "Si", "Si", "Si", "Si", "Si", "Si", "Si", "Si", "Si", "Si", "Si", "Si", "Si", "Si", "Si", "Si", "Si", "Si", "Si", "Si", "Si", "Si", "Si", "Si", "Si", "Si", "Si", "Si", "Si", "Si", "Si", "Si", "Si", "Si", "Si", "Si", "Si", "Si", "Si", "Si", "Si", "Si", "Si", "Si", "Si", "Si", "Si", "Si", "Si", "Si", "Si", "Si", "Si", "Si", "Si", "Si", "Si", "Si", "Si", "Si", "Si", "Si", "Si", "B", "B", "B", "B", "B", "B", "B", "B", "B", "B", "B", "B", "B", "B", "B", "B", "B", "B", "B", "B", "B", "B", "W", "W", "W", "W", "W", "W", "W", "W", "W", "W", "W", "B", "B", "B", "B", "B", "B", "B", "B", "B", "B", "B", "B", "B", "B", "B", "B", "B", "B", "B", "B", "B", "B", "W", "W", "W", "W", "W", "W", "W", "W", "W", "W", "W", "B", "B", "B", "B", "B", "B", "B", "B", "B", "B", "B", "B", "B", "B", "B", "B", "B", "B", "B", "B", "B", "B", "W", "W", "W", "W", "W", "W", "W", "W", "W", "W", "W", "B", "B", "B", "B", "B", "B", "B", "B", "B", "B", "B", "B", "B", "B", "B", "B", "B", "B", "B", "B", "B", "B", "W", "W", "W", "W", "W", "W", "W", "W", "W", "W", "W", "B", "B", "B", "B", "B", "B", "B", "B", "B", "B", "B", "B", "B", "B", "B", "B", "B", "B", "B", "B", "B", "B", "W", "W", "W", "W", "W", "W", "W", "W", "W", "W", "W", "B", "B", "B", "B", "B", "B", "B", "B", "B", "B", "B"], "cartesian_positions_angstrom": [[5.879, 10.166, -16.562], [3.775, 1.256, -16.574], [2.374, 6.211, -16.564], [4.468, 4.232, -16.566], [1.679, 3.236, -16.571], [0.978, 0.263, -16.558], [5.178, 7.199, -16.545], [6.57, 2.247, -16.558], [3.081, 9.175, -16.544], [0.277, 8.18, -16.541], [7.27, 5.221, -16.549], [3.33, 2.907, -15.006], [1.232, 4.92, -15.002], [5.44, 0.936, -14.995], [0.549, 1.894, -14.993], [6.12, 3.899, -14.986], [4.018, 5.88, -14.983], [2.663, 10.839, -14.983], [1.909, 7.86, -14.966], [4.763, 8.873, -14.96], [6.836, 6.888, -14.96], [7.534, 9.838, -14.947], [0.074, 3.575, -13.539], [1.712, 3.24, -13.496], [3.132, 9.201, -13.437], [5.682, 5.538, -13.413], [3.807, 1.285, -13.394], [5.904, 10.202, -13.37], [4.506, 4.272, -13.38], [6.604, 2.243, -13.355], [1.023, 0.291, -13.359], [4.956, 2.559, -13.386], [0.782, 6.537, -13.358], [3.564, 7.523, -13.366], [5.209, 7.173, -13.35], [7.072, 0.601, -13.356], [2.416, 6.222, -13.35], [2.86, 4.582, -13.368], [1.464, 9.531, -13.36], [7.332, 5.207, -13.251], [4.258, 10.518, -13.25], [2.16, 1.603, -13.241], [6.369, 8.535, -13.217], [0.351, 8.197, -13.196], [5.309, 7.987, -11.503], [3.563, 9.52, -11.386], [7.663, 4.15, -11.396], [1.941, 2.774, -11.404], [5.846, 2.688, -11.375], [3.906, 4.055, -11.378], [1.257, 8.872, -11.189], [1.753, 7.001, -9.694], [0.223, 10.595, -9.729], [5.963, 1.14, -9.668], [3.729, 5.609, -9.648], [7.655, 5.528, -9.536], [5.73, 6.824, -9.555], [3.914, 0.044, -9.565], [1.952, 1.304, -9.568], [5.806, 2.675, -7.794], [3.839, 4.083, -7.784], [7.688, 4.086, -7.684], [1.928, 8.156, -7.651], [1.911, 2.726, -7.698], [5.77, 8.201, -7.662], [0.03, 9.514, -7.652], [3.84, 9.53, -7.67], [5.771, 6.796, -5.77], [5.761, 1.391, -5.797], [1.947, 6.767, -5.762], [1.922, 1.374, -5.769], [-0.008, 0.028, -5.765], [0.002, 5.438, -5.762], [3.846, 0.017, -5.762], [3.87, 5.399, -5.799], [0.0, 9.519, -3.846], [0.0, 4.08, -3.846], [3.846, 9.519, -3.846], [3.846, 4.08, -3.846], [1.923, 2.72, -3.846], [1.923, 8.159, -3.846], [5.77, 2.72, -3.846], [5.77, 8.159, -3.846], [1.923, 1.36, -1.923], [1.923, 6.8, -1.923], [5.77, 1.36, -1.923], [5.77, 6.8, -1.923], [3.846, 5.44, -1.923], [3.846, 0.0, -1.923], [0.0, 5.44, -1.923], [0.0, 0.0, -1.923], [3.846, 4.08, 0.0], [3.846, 9.519, 0.0], [0.0, 4.08, 0.0], [0.0, 9.519, 0.0], [5.77, 8.159, 0.0], [5.77, 2.72, 0.0], [1.923, 8.159, 0.0], [1.923, 2.72, 0.0], [5.77, 6.8, 1.923], [5.77, 1.36, 1.923], [1.923, 6.8, 1.923], [1.923, 1.36, 1.923], [0.0, 0.0, 1.923], [0.0, 5.44, 1.923], [3.846, 0.0, 1.923], [3.846, 5.44, 1.923], [0.0, 9.519, 3.846], [0.0, 4.08, 3.846], [3.846, 9.519, 3.846], [3.846, 4.08, 3.846], [1.923, 2.72, 3.846], [1.923, 8.159, 3.846], [5.77, 2.72, 3.846], [5.77, 8.159, 3.846], [1.93, 1.334, 5.766], [1.92, 6.802, 5.761], [5.768, 1.343, 5.761], [5.745, 6.841, 5.799], [3.844, 5.445, 5.769], [3.853, -0.03, 5.796], [-0.026, 5.473, 5.761], [-0.0, -0.012, 5.768], [3.842, 4.038, 7.659], [5.772, 2.709, 7.669], [1.889, 2.726, 7.653], [7.701, 9.515, 7.696], [7.684, 4.083, 7.648], [1.924, 8.156, 7.682], [5.773, 8.159, 7.782], [3.806, 9.566, 7.793], [7.658, 0.058, 9.567], [5.698, 1.318, 9.566], [3.88, 5.418, 9.55], [1.955, 6.713, 9.532], [5.882, 6.629, 9.641], [3.65, 0.219, 9.668], [1.696, 1.644, 9.73], [0.165, 5.238, 9.689], [0.664, 3.372, 11.186], [5.705, 8.18, 11.372], [3.764, 9.546, 11.373], [7.665, 9.465, 11.4], [1.943, 8.088, 11.392], [6.048, 2.727, 11.384], [4.298, 4.256, 11.5], [1.55, 4.039, 13.188], [3.227, 3.702, 13.209], [7.434, 10.636, 13.238], [5.336, 1.72, 13.247], [2.263, 7.031, 13.248], [0.436, 2.705, 13.36], [6.732, 7.656, 13.36], [6.029, 4.716, 13.36], [2.522, 0.758, 13.352], [7.177, 6.017, 13.348], [4.385, 5.066, 13.346], [1.119, 5.701, 13.351], [4.638, 9.68, 13.384], [2.99, 9.995, 13.352], [0.879, 1.068, 13.357], [5.087, 7.966, 13.376], [3.691, 2.035, 13.367], [5.788, 0.074, 13.39], [3.913, 6.701, 13.409], [6.462, 3.036, 13.434], [1.826, 8.663, 13.535], [0.189, 9.0, 13.492], [2.061, 2.399, 14.944], [2.757, 5.349, 14.954], [4.83, 3.366, 14.956], [7.684, 4.378, 14.961], [6.93, 1.399, 14.98], [5.576, 6.358, 14.978], [3.472, 8.34, 14.982], [1.352, 10.344, 14.989], [0.668, 7.318, 14.996], [4.154, 0.422, 14.992], [6.263, 9.331, 15.002], [2.323, 7.017, 16.545], [1.623, 4.058, 16.537], [6.512, 3.064, 16.54], [4.414, 5.039, 16.54], [3.023, 9.991, 16.555], [0.922, 1.096, 16.555], [0.221, 9.002, 16.568], [5.125, 8.006, 16.563], [5.818, 0.103, 16.57], [7.219, 6.027, 16.56], [3.713, 2.072, 16.559], [6.26, 9.322, 17.189], [3.462, 8.33, 17.181], [0.667, 7.338, 17.187], [6.955, 1.414, 17.173], [4.161, 0.415, 17.19], [1.364, 10.319, 17.183], [7.655, 4.371, 17.165], [4.856, 3.383, 17.169], [2.058, 2.4, 17.166], [5.557, 6.349, 17.183], [2.763, 5.362, 17.16], [0.234, 9.0, 18.781], [5.128, 8.007, 18.784], [2.328, 7.022, 18.777], [0.929, 1.094, 18.779], [5.824, 0.099, 18.789], [3.028, 9.988, 18.777], [1.626, 4.051, 18.766], [6.52, 3.069, 18.772], [3.724, 2.076, 18.771], [7.22, 6.026, 18.775], [4.423, 5.045, 18.765], [7.461, 10.658, 20.399], [4.663, 9.669, 20.399], [1.865, 8.676, 20.398], [0.465, 2.744, 20.396], [5.361, 1.757, 20.397], [2.564, 0.766, 20.398], [1.164, 5.709, 20.394], [6.06, 4.721, 20.395], [3.26, 3.732, 20.395], [6.76, 7.687, 20.398], [3.962, 6.7, 20.397], [6.307, 9.34, 20.4], [3.509, 8.352, 20.4], [0.711, 7.361, 20.402], [7.004, 1.43, 20.396], [4.208, 0.441, 20.401], [1.411, 10.33, 20.395], [7.704, 4.394, 20.394], [4.905, 3.407, 20.394], [2.108, 2.416, 20.398], [5.606, 6.373, 20.399], [2.808, 5.382, 20.393], [0.238, 9.012, 22.033], [5.132, 8.026, 22.031], [2.334, 7.029, 22.029], [0.931, 1.095, 22.031], [5.83, 0.106, 22.033], [3.03, 9.998, 22.034], [1.632, 4.064, 22.028], [6.53, 3.076, 22.03], [3.733, 2.087, 22.032], [7.223, 6.038, 22.028], [4.43, 5.056, 22.03], [6.254, 9.322, 23.607], [3.459, 8.332, 23.608], [0.659, 7.347, 23.609], [6.952, 1.409, 23.607], [4.157, 0.42, 23.605], [1.36, 10.31, 23.607], [7.652, 4.377, 23.606], [4.855, 3.388, 23.602], [2.057, 2.398, 23.605], [5.554, 6.354, 23.604], [2.756, 5.366, 23.604], [0.234, 9.01, 24.246], [5.129, 8.022, 24.246], [2.331, 7.029, 24.241], [0.933, 1.098, 24.245], [5.828, 0.108, 24.248], [3.031, 9.999, 24.244], [1.63, 4.066, 24.243], [6.526, 3.077, 24.245], [3.732, 2.087, 24.243], [7.224, 6.044, 24.243], [4.429, 5.054, 24.243], [6.253, 9.32, 25.82], [3.46, 8.338, 25.821], [0.656, 7.346, 25.821], [6.95, 1.409, 25.818], [4.154, 0.421, 25.82], [1.358, 10.312, 25.822], [7.653, 4.378, 25.816], [4.853, 3.39, 25.817], [2.059, 2.401, 25.819], [5.552, 6.35, 25.819], [2.753, 5.364, 25.817], [0.182, 8.994, 27.457], [5.078, 8.003, 27.451], [2.279, 7.015, 27.448], [0.882, 1.081, 27.452], [5.778, 0.09, 27.455], [2.979, 9.982, 27.455], [1.579, 4.046, 27.455], [6.476, 3.056, 27.449], [3.679, 2.067, 27.454], [7.174, 6.024, 27.45], [4.376, 5.035, 27.45], [7.423, 10.644, 27.455], [4.624, 9.655, 27.454], [1.826, 8.667, 27.456], [0.427, 2.73, 27.452], [5.322, 1.739, 27.453], [2.525, 0.752, 27.454], [1.125, 5.699, 27.452], [6.02, 4.707, 27.451], [3.222, 3.718, 27.451], [6.721, 7.675, 27.453], [3.923, 6.689, 27.452], [6.261, 9.331, 29.084], [3.464, 8.351, 29.074], [0.663, 7.354, 29.072], [6.96, 1.421, 29.079], [4.164, 0.428, 29.077], [1.365, 10.325, 29.084], [7.657, 4.388, 29.073], [4.861, 3.397, 29.061], [2.062, 2.403, 29.071], [5.556, 6.369, 29.066], [2.758, 5.376, 29.068], [0.23, 9.014, 30.689], [5.128, 8.027, 30.667], [2.325, 7.038, 30.662], [0.934, 1.096, 30.685], [5.829, 0.114, 30.682], [3.03, 10.005, 30.684], [1.628, 4.057, 30.668], [6.524, 3.081, 30.661], [3.73, 2.083, 30.678], [7.223, 6.046, 30.67], [4.425, 5.054, 30.661]]}}, {"contact_face": "(0001)", "contact_strains_percent": [4.3, -4.2], "area_angstrom2": 62.8, "formula": "B80Si78W32", "electron_barrier_eV": 0.4, "hole_barrier_eV": 0.72, "interface_energy_J_per_m2": 1.75, "k_mesh": [6, 2, 1], "largest_force_eV_per_angstrom": 0.098, "relaxation_settled": true, "thickest_mixed_layer_angstrom": 0.0, "contact_atoms": 112, "contact_atoms_over_3.6_angstrom_from_the_semiconductors": 80, "structure_from_the_learned_potential": {"lattice_angstrom": [[0.0, 5.44, 0.0], [-11.539, 0.0, 0.0], [-1.468, -2.739, 40.944]], "species": ["B", "B", "B", "B", "B", "B", "B", "B", "W", "W", "W", "W", "W", "W", "W", "W", "B", "B", "B", "B", "B", "B", "B", "B", "B", "B", "B", "B", "B", "B", "B", "B", "Si", "Si", "Si", "Si", "Si", "Si", "Si", "Si", "Si", "Si", "Si", "Si", "Si", "Si", "Si", "Si", "Si", "Si", "Si", "Si", "Si", "Si", "Si", "Si", "Si", "Si", "Si", "Si", "Si", "Si", "Si", "Si", "Si", "Si", "Si", "Si", "Si", "Si", "Si", "Si", "Si", "Si", "Si", "Si", "Si", "Si", "Si", "Si", "Si", "Si", "Si", "Si", "Si", "Si", "Si", "Si", "Si", "Si", "Si", "Si", "Si", "Si", "Si", "Si", "Si", "Si", "Si", "Si", "Si", "Si", "Si", "Si", "Si", "Si", "Si", "Si", "Si", "Si", "B", "B", "B", "B", "B", "B", "B", "B", "B", "B", "B", "B", "B", "B", "B", "B", "W", "W", "W", "W", "W", "W", "W", "W", "B", "B", "B", "B", "B", "B", "B", "B", "B", "B", "B", "B", "B", "B", "B", "B", "W", "W", "W", "W", "W", "W", "W", "W", "B", "B", "B", "B", "B", "B", "B", "B", "B", "B", "B", "B", "B", "B", "B", "B", "W", "W", "W", "W", "W", "W", "W", "W", "B", "B", "B", "B", "B", "B", "B", "B"], "cartesian_positions_angstrom": [[-7.669, 2.418, -16.661], [-9.106, 5.136, -16.659], [-6.232, 5.136, -16.659], [-10.55, 2.416, -16.658], [-4.788, 2.416, -16.658], [-0.454, 5.14, -16.648], [-3.344, 5.14, -16.647], [-1.899, 2.422, -16.643], [-7.668, 0.636, -15.098], [-6.227, 3.36, -15.098], [-9.111, 3.361, -15.098], [-0.447, 3.376, -15.092], [-3.354, 3.374, -15.092], [-10.544, 0.649, -15.088], [-4.793, 0.648, -15.088], [-1.899, 0.657, -15.085], [-1.898, 4.259, -13.571], [-7.667, 2.499, -13.553], [-0.442, 1.532, -13.519], [-3.353, 1.531, -13.515], [-6.219, 5.235, -13.5], [-9.115, 5.236, -13.501], [-10.563, 2.453, -13.47], [-4.77, 2.452, -13.467], [-4.808, 4.305, -13.46], [-10.527, 4.304, -13.461], [-1.897, 2.44, -13.451], [-7.667, 4.322, -13.446], [-3.345, 5.187, -13.397], [-0.451, 5.188, -13.395], [-9.104, 1.57, -13.361], [-6.231, 1.569, -13.359], [-3.856, 4.202, -11.504], [-11.513, 4.215, -11.504], [-5.728, 2.607, -11.492], [-9.637, 2.624, -11.495], [-1.91, 2.871, -11.474], [-7.676, 3.936, -11.472], [-7.685, 5.426, -9.638], [-1.914, 1.395, -9.635], [-3.835, 0.054, -9.575], [0.008, 0.059, -9.573], [-9.607, 1.326, -9.571], [-5.76, 1.318, -9.565], [-7.686, 4.091, -7.695], [-1.917, 2.722, -7.69], [-9.605, 2.736, -7.689], [-5.768, 2.735, -7.688], [-3.833, 4.078, -7.694], [-11.539, 4.08, -7.694], [-1.919, 1.357, -5.769], [-9.613, 1.364, -5.77], [-5.764, 1.364, -5.77], [0.005, 0.001, -5.768], [-7.69, 0.008, -5.767], [-3.845, 0.001, -5.768], [0.0, 4.08, -3.846], [-7.693, 4.08, -3.846], [-3.846, 4.08, -3.846], [-9.616, 2.72, -3.846], [-5.77, 2.72, -3.846], [-1.923, 2.72, -3.846], [-9.616, 1.36, -1.923], [-5.77, 1.36, -1.923], [-1.923, 1.36, -1.923], [-7.693, 0.0, -1.923], [-3.846, 0.0, -1.923], [0.0, 0.0, -1.923], [-7.693, 4.08, 0.0], [-3.846, 4.08, 0.0], [0.0, 4.08, 0.0], [-5.77, 2.72, 0.0], [-1.923, 2.72, 0.0], [-9.616, 2.72, 0.0], [-5.77, 1.36, 1.923], [-1.923, 1.36, 1.923], [-9.616, 1.36, 1.923], [-3.846, 0.0, 1.923], [0.0, 0.0, 1.923], [-7.693, 0.0, 1.923], [-3.846, 4.08, 3.846], [0.0, 4.08, 3.846], [-7.693, 4.08, 3.846], [-1.923, 2.72, 3.846], [-9.616, 2.72, 3.846], [-5.77, 2.72, 3.846], [-1.926, 1.353, 5.769], [-9.62, 1.36, 5.77], [-5.77, 1.36, 5.769], [-0.002, -0.004, 5.77], [-7.696, 0.003, 5.769], [-3.851, -0.004, 5.771], [-3.846, 4.07, 7.695], [-11.55, 4.07, 7.695], [-5.781, 2.726, 7.691], [-9.616, 2.726, 7.691], [-7.698, 4.083, 7.697], [-1.929, 2.714, 7.693], [-5.776, 1.305, 9.567], [-11.55, 0.044, 9.576], [-9.626, 1.31, 9.57], [-3.852, 0.041, 9.578], [-7.702, 5.412, 9.641], [-1.93, 1.381, 9.634], [-7.699, 3.917, 11.474], [-1.932, 2.852, 11.476], [-5.749, 2.59, 11.496], [-9.659, 2.602, 11.499], [-11.534, 4.196, 11.504], [-3.875, 4.185, 11.506], [-6.253, 1.548, 13.364], [-9.124, 1.549, 13.367], [-0.472, 5.173, 13.396], [-3.366, 5.17, 13.398], [-7.687, 4.301, 13.447], [-10.547, 4.284, 13.458], [-1.919, 2.424, 13.453], [-4.83, 4.286, 13.46], [-4.791, 2.434, 13.467], [-10.585, 2.432, 13.469], [-9.137, 5.215, 13.502], [-6.24, 5.216, 13.503], [-3.375, 1.512, 13.517], [-0.465, 1.512, 13.522], [-7.689, 2.478, 13.554], [-1.919, 4.241, 13.571], [-1.919, 0.638, 15.088], [-4.814, 0.631, 15.09], [-10.564, 0.632, 15.09], [-0.466, 3.359, 15.093], [-3.374, 3.358, 15.094], [-6.248, 3.344, 15.099], [-9.131, 3.344, 15.099], [-7.689, 0.622, 15.1], [-1.92, 2.404, 16.642], [-3.365, 5.122, 16.647], [-0.475, 5.122, 16.647], [-4.809, 2.398, 16.657], [-10.571, 2.398, 16.657], [-6.253, 5.119, 16.659], [-7.69, 2.4, 16.66], [-9.128, 5.118, 16.658], [-1.921, 0.626, 17.3], [-0.479, 3.344, 17.304], [-4.808, 0.623, 17.306], [-3.363, 3.345, 17.304], [-7.69, 0.624, 17.309], [-6.251, 3.343, 17.309], [-10.574, 0.622, 17.306], [-9.131, 3.343, 17.309], [-1.921, 2.402, 18.873], [-0.479, 5.123, 18.874], [-4.805, 2.401, 18.878], [-3.363, 5.123, 18.875], [-7.69, 2.4, 18.883], [-6.247, 5.122, 18.88], [-10.576, 2.4, 18.877], [-9.132, 5.121, 18.879], [-3.362, 1.489, 20.474], [-1.922, 4.209, 20.471], [-6.246, 1.488, 20.475], [-4.804, 4.208, 20.473], [-9.134, 1.487, 20.473], [-7.69, 4.207, 20.472], [-0.481, 1.488, 20.472], [-10.577, 4.208, 20.47], [-1.922, 0.575, 20.473], [-0.481, 3.294, 20.471], [-4.804, 0.575, 20.475], [-3.363, 3.295, 20.473], [-7.69, 0.574, 20.473], [-6.246, 3.294, 20.474], [-10.578, 0.575, 20.471], [-9.134, 3.294, 20.472], [-1.922, 2.404, 22.071], [-0.48, 5.122, 22.067], [-4.806, 2.404, 22.072], [-3.364, 5.123, 22.072], [-7.692, 2.403, 22.066], [-6.249, 5.121, 22.068], [-10.577, 2.403, 22.065], [-9.134, 5.121, 22.062], [-1.925, 0.625, 23.639], [-0.48, 3.343, 23.639], [-4.809, 0.625, 23.64], [-3.367, 3.346, 23.645], [-7.697, 0.624, 23.634], [-6.254, 3.343, 23.639], [-10.576, 0.624, 23.634], [-9.137, 3.344, 23.635]]}, "structure_relaxed_in_r2scan": {"lattice_angstrom": [[0.0, 5.44, 0.0], [-11.539, 0.0, 0.0], [-1.476, -2.708, 40.961]], "species": ["B", "B", "B", "B", "B", "B", "B", "B", "W", "W", "W", "W", "W", "W", "W", "W", "B", "B", "B", "B", "B", "B", "B", "B", "B", "B", "B", "B", "B", "B", "B", "B", "Si", "Si", "Si", "Si", "Si", "Si", "Si", "Si", "Si", "Si", "Si", "Si", "Si", "Si", "Si", "Si", "Si", "Si", "Si", "Si", "Si", "Si", "Si", "Si", "Si", "Si", "Si", "Si", "Si", "Si", "Si", "Si", "Si", "Si", "Si", "Si", "Si", "Si", "Si", "Si", "Si", "Si", "Si", "Si", "Si", "Si", "Si", "Si", "Si", "Si", "Si", "Si", "Si", "Si", "Si", "Si", "Si", "Si", "Si", "Si", "Si", "Si", "Si", "Si", "Si", "Si", "Si", "Si", "Si", "Si", "Si", "Si", "Si", "Si", "Si", "Si", "Si", "Si", "B", "B", "B", "B", "B", "B", "B", "B", "B", "B", "B", "B", "B", "B", "B", "B", "W", "W", "W", "W", "W", "W", "W", "W", "B", "B", "B", "B", "B", "B", "B", "B", "B", "B", "B", "B", "B", "B", "B", "B", "W", "W", "W", "W", "W", "W", "W", "W", "B", "B", "B", "B", "B", "B", "B", "B", "B", "B", "B", "B", "B", "B", "B", "B", "W", "W", "W", "W", "W", "W", "W", "W", "B", "B", "B", "B", "B", "B", "B", "B"], "cartesian_positions_angstrom": [[-7.658, 2.39, -16.681], [-9.097, 5.115, -16.676], [-6.22, 5.114, -16.673], [-10.54, 2.396, -16.663], [-4.776, 2.398, -16.662], [-0.445, 5.118, -16.652], [-3.33, 5.116, -16.652], [-1.889, 2.391, -16.639], [-7.657, 0.588, -15.13], [-6.23, 3.316, -15.101], [-9.084, 3.316, -15.107], [-0.438, 3.353, -15.068], [-3.339, 3.352, -15.072], [-10.536, 0.624, -15.075], [-4.782, 0.619, -15.072], [-1.888, 0.63, -15.084], [-1.891, 4.253, -13.58], [-7.66, 2.452, -13.588], [-0.438, 1.519, -13.538], [-3.34, 1.518, -13.535], [-6.223, 5.208, -13.528], [-9.095, 5.208, -13.527], [-10.529, 2.416, -13.472], [-4.784, 2.419, -13.474], [-4.799, 4.295, -13.503], [-10.515, 4.287, -13.512], [-1.889, 2.436, -13.446], [-7.659, 4.282, -13.488], [-3.339, 5.172, -13.392], [-0.435, 5.171, -13.386], [-9.078, 1.533, -13.434], [-6.234, 1.538, -13.41], [-3.865, 4.209, -11.457], [-11.543, 4.251, -11.444], [-5.668, 2.657, -11.475], [-9.741, 2.705, -11.483], [-1.921, 2.916, -11.459], [-7.692, 3.876, -11.507], [-7.698, 5.43, -9.686], [-1.929, 1.429, -9.614], [-3.831, 0.067, -9.547], [-0.021, 0.086, -9.53], [-9.625, 1.348, -9.591], [-5.766, 1.33, -9.576], [-7.694, 4.111, -7.718], [-1.924, 2.743, -7.674], [-9.603, 2.743, -7.699], [-5.782, 2.744, -7.698], [-3.844, 4.086, -7.679], [-11.541, 4.086, -7.677], [-1.922, 1.361, -5.769], [-9.611, 1.372, -5.776], [-5.774, 1.373, -5.775], [0.006, 0.009, -5.762], [-7.692, 0.008, -5.777], [-3.852, 0.01, -5.763], [0.0, 4.08, -3.846], [-7.693, 4.08, -3.846], [-3.846, 4.08, -3.846], [-9.616, 2.72, -3.846], [-5.77, 2.72, -3.846], [-1.923, 2.72, -3.846], [-9.616, 1.36, -1.923], [-5.77, 1.36, -1.923], [-1.923, 1.36, -1.923], [-7.693, 0.0, -1.923], [-3.846, 0.0, -1.923], [0.0, 0.0, -1.923], [-7.693, 4.08, 0.0], [-3.846, 4.08, 0.0], [0.0, 4.08, 0.0], [-5.77, 2.72, 0.0], [-1.923, 2.72, 0.0], [-9.616, 2.72, 0.0], [-5.77, 1.36, 1.923], [-1.923, 1.36, 1.923], [-9.616, 1.36, 1.923], [-3.846, 0.0, 1.923], [0.0, 0.0, 1.923], [-7.693, 0.0, 1.923], [-3.846, 4.08, 3.846], [0.0, 4.08, 3.846], [-7.693, 4.08, 3.846], [-1.923, 2.72, 3.846], [-9.616, 2.72, 3.846], [-5.77, 2.72, 3.846], [-1.928, 1.358, 5.767], [-9.617, 1.369, 5.774], [-5.779, 1.369, 5.773], [0.001, 0.007, 5.762], [-7.698, 0.006, 5.776], [-3.856, 0.007, 5.763], [-3.851, 4.082, 7.676], [-11.55, 4.082, 7.676], [-5.789, 2.741, 7.694], [-9.612, 2.741, 7.696], [-7.7, 4.106, 7.716], [-1.932, 2.739, 7.671], [-5.773, 1.331, 9.575], [-11.566, 0.077, 9.532], [-9.63, 1.338, 9.582], [-3.84, 0.068, 9.539], [-7.703, 5.426, 9.68], [-1.935, 1.424, 9.61], [-7.703, 3.872, 11.499], [-1.934, 2.911, 11.454], [-5.677, 2.661, 11.476], [-9.742, 2.686, 11.474], [-11.546, 4.232, 11.442], [-3.872, 4.215, 11.45], [-6.264, 1.537, 13.405], [-9.11, 1.533, 13.419], [-0.467, 5.169, 13.381], [-3.372, 5.171, 13.386], [-7.687, 4.281, 13.48], [-10.546, 4.289, 13.502], [-1.918, 2.434, 13.441], [-4.83, 4.292, 13.5], [-4.813, 2.418, 13.471], [-10.56, 2.416, 13.464], [-9.125, 5.207, 13.52], [-6.252, 5.208, 13.521], [-3.37, 1.517, 13.527], [-0.468, 1.517, 13.533], [-7.689, 2.452, 13.58], [-1.92, 4.252, 13.575], [-1.919, 0.63, 15.077], [-4.812, 0.623, 15.067], [-10.565, 0.62, 15.066], [-0.468, 3.353, 15.062], [-3.368, 3.351, 15.065], [-6.261, 3.316, 15.095], [-9.114, 3.317, 15.097], [-7.686, 0.589, 15.12], [-1.919, 2.393, 16.632], [-3.362, 5.12, 16.646], [-0.478, 5.119, 16.644], [-4.807, 2.399, 16.657], [-10.571, 2.4, 16.655], [-6.249, 5.116, 16.669], [-7.688, 2.392, 16.673], [-9.127, 5.118, 16.665], [-1.92, 0.617, 17.275], [-0.476, 3.336, 17.279], [-4.802, 0.617, 17.289], [-3.362, 3.338, 17.276], [-7.689, 0.613, 17.301], [-6.246, 3.335, 17.295], [-10.575, 0.617, 17.29], [-9.132, 3.336, 17.295], [-1.922, 2.388, 18.853], [-0.48, 5.11, 18.863], [-4.798, 2.385, 18.867], [-3.364, 5.108, 18.867], [-7.691, 2.39, 18.882], [-6.238, 5.11, 18.88], [-10.577, 2.385, 18.864], [-9.14, 5.106, 18.875], [-3.361, 1.47, 20.478], [-1.923, 4.19, 20.476], [-6.242, 1.47, 20.478], [-4.8, 4.19, 20.481], [-9.135, 1.47, 20.478], [-7.688, 4.19, 20.476], [-0.483, 1.47, 20.473], [-10.58, 4.19, 20.475], [-1.923, 0.554, 20.476], [-0.484, 3.275, 20.468], [-4.8, 0.555, 20.486], [-3.36, 3.274, 20.478], [-7.689, 0.556, 20.473], [-6.242, 3.275, 20.474], [-10.58, 0.555, 20.479], [-9.134, 3.276, 20.479], [-1.92, 2.393, 22.087], [-0.486, 5.109, 22.087], [-4.803, 2.394, 22.091], [-3.361, 5.113, 22.1], [-7.682, 2.391, 22.078], [-6.246, 5.109, 22.089], [-10.584, 2.395, 22.072], [-9.132, 5.115, 22.071], [-1.922, 0.625, 23.678], [-0.482, 3.344, 23.665], [-4.807, 0.624, 23.674], [-3.364, 3.344, 23.679], [-7.691, 0.623, 23.659], [-6.248, 3.344, 23.664], [-10.577, 0.622, 23.657], [-9.134, 3.34, 23.652]]}}], "notes_on_the_results": {"notes": ["the search could add or remove atoms at the chemical potentials given, as if from a reservoir, and the interface energy includes what that gained; had the two crystals been their only source, with pure elements left over, the same cells would give 2.10 J/m², or less if those elements reacted in turn"]}, "run_times": ["structure search with the learned potential PET-MAD, 3 runs (190 to 322 atoms): 1,434 to 2,249 s each on 16 vCPUs (AMD EPYC).", "r²SCAN relaxation in our DFT code, 3 runs (190 to 322 atoms): 161 to 483 s each on 16 vCPUs (AMD EPYC).", "r²SCAN single point in our DFT code (261 atoms): 1,318 s on 16 vCPUs (AMD EPYC).", "r²SCAN single point in our DFT code (322 atoms): 405 s on 60 vCPUs (Intel Xeon).", "r²SCAN single point in our DFT code (190 atoms): 133 s on 16 vCPUs (AMD EPYC)."]}